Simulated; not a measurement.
{"material": "amorphous Hf₇₀Zr₁₉Nb₁₁ oxide", "nominal_atomic_percent": {"Hf": 22.91, "Nb": 3.6, "O": 67.27, "Zr": 6.22}, "how_its_cells_were_made": "The learned potential PET-MAD-S 1.6 cooled 6 melts of about 100 atoms (starting temperature 4100 to 4300 K) at 89 to 96 K/ps, with its pressure corrected to DFT's, to 45% of their starting temperature, and then to 300 K in a few ps. VASP, in r²SCAN+rVV10 without spin, then relaxed each glass's atoms and volume at 0 K. Springs kept the hot anions from pairing. So fast a quench leaves more disorder than a real glass has, and the composition may really crystallise or unmix.", "cell": "Number 2 of 6. One cell's values scatter about the glass's.", "atoms_in_the_cell": {"Hf": 23, "Nb": 4, "O": 68, "Zr": 6}, "structure": {"method": "A learned potential's quench, last relaxed in r²SCAN+rVV10 by our DFT code.", "cubic_cell_side_angstrom": 10.862, "positions_angstrom": {"Hf": [[5.81, 2.72, 3.09], [3.41, 0.89, 0.75], [0.3, 8.47, 1.08], [6.84, 2.99, 6.2], [4.29, 5.82, 5.31], [4.0, 7.45, 7.9], [6.13, 4.77, 10.64], [4.2, 4.02, 8.05], [9.02, 6.03, 1.18], [9.29, 10.32, 9.81], [6.38, 1.82, 9.35], [3.34, 1.05, 4.17], [10.36, 7.69, 6.53], [6.04, 9.8, 10.23], [1.3, 1.85, 6.56], [3.01, 6.69, 1.46], [0.94, 6.29, 9.48], [2.41, 9.31, 5.75], [8.97, 0.06, 5.96], [2.05, 3.76, 3.23], [0.76, 6.5, 3.76], [9.07, 4.63, 4.3], [5.12, 0.26, 6.64]], "Nb": [[9.21, 2.56, 0.48], [1.09, 2.81, 9.41], [0.14, 0.51, 3.23], [7.16, 8.04, 5.64]], "O": [[0.78, 9.45, 7.01], [9.91, 6.36, 5.04], [7.67, 0.46, 10.55], [9.23, 9.41, 0.97], [1.94, 4.61, 9.63], [7.74, 2.82, 8.07], [0.13, 4.41, 3.82], [8.29, 7.25, 7.15], [3.64, 7.71, 5.78], [7.75, 8.84, 9.55], [4.64, 5.66, 0.89], [6.41, 9.49, 6.35], [9.47, 4.12, 1.54], [5.03, 3.28, 9.82], [10.52, 1.26, 5.45], [6.24, 9.43, 1.33], [1.61, 10.65, 4.31], [10.83, 3.08, 7.6], [10.53, 6.1, 7.89], [4.51, 7.53, 2.67], [4.87, 4.66, 3.67], [5.94, 10.86, 8.5], [2.49, 5.5, 4.37], [8.5, 4.35, 6.21], [3.34, 5.62, 7.16], [1.75, 7.9, 2.57], [5.86, 7.13, 7.01], [1.77, 5.25, 1.9], [5.26, 2.18, 7.54], [2.98, 10.22, 10.47], [10.2, 7.16, 2.36], [9.21, 10.66, 7.88], [0.67, 10.36, 1.82], [10.24, 1.42, 10.2], [2.5, 2.95, 7.91], [5.18, 5.72, 9.03], [2.03, 7.64, 8.44], [5.07, 1.86, 4.91], [1.92, 7.46, 0.06], [2.98, 0.64, 6.28], [6.44, 0.89, 2.64], [5.2, 8.19, 9.43], [7.85, 5.36, 9.34], [9.02, 8.92, 5.62], [7.05, 9.13, 3.78], [1.05, 7.84, 5.2], [8.05, 5.82, 3.07], [5.37, 4.38, 6.37], [1.27, 0.91, 8.47], [7.55, 3.05, 10.63], [7.22, 1.0, 6.02], [3.68, 10.69, 2.44], [3.68, 2.43, 2.56], [2.26, 2.7, 4.97], [9.26, 1.36, 1.93], [7.44, 3.26, 4.22], [0.98, 2.08, 2.71], [3.58, 9.52, 7.56], [4.33, 10.13, 4.83], [0.21, 9.33, 9.95], [7.12, 6.45, 0.71], [9.31, 10.61, 3.79], [6.09, 6.78, 4.59], [6.38, 4.03, 1.71], [10.27, 6.82, 10.69], [5.17, 0.87, 10.82], [10.31, 3.88, 9.97], [2.04, 2.17, 0.0]], "Zr": [[6.03, 5.96, 2.58], [6.99, 7.11, 8.73], [1.84, 9.86, 8.86], [5.15, 9.37, 3.06], [7.96, 10.45, 2.21], [9.25, 4.3, 8.12]]}}, "density": {"method": "The volume that VASP's r²SCAN+rVV10 gave after the learned potential's quench.", "known_error": "It was 4% from the measured density (root mean square) in 45 oxide glasses and dense films.", "g_per_cm3": 7.92}, "thermal_conductivity": {"method": "Calculated by the harmonic theory of Allen and Feldman, in r²SCAN+rVV10 without spin, by our plane-wave PAW DFT code. That relaxed the cell's atoms again at its volume, to 0.003 eV/Å, and found its force constants by perturbation theory, at 500 eV and Γ. They were interpolated to 4×4×4 wavevectors, with the long-ranged forces of the Born charges. A mode's diffusivity sums its couplings to the others by the heat flux, and we gave that sum's delta function a Gaussian's standard deviation of 1.1 meV, which is four spacings of the lower half of the modes. The modes have Bose–Einstein statistics, and the structure is frozen at every temperature. Anharmonicity, the long free paths of sound waves, any electrons' heat and a film's interfaces are left out.", "known_error": "It usually reads low, and it failed its check on films. For about 55 bulk oxide glasses at room temperature, it gave a median 0.8 of the measured value, and 0.65 to 1.1 for eight in ten. About a quarter of those were measured as diffusivities, which we multiplied by our own heat capacities. For 19 oxide and nitride films the median was 0.8 too, but that range was 0.5 to 1.6, and it predicted the changes between one laboratory's films no better than assuming none. In–Zn and In–Ga–Zn oxides read 0.45 to 0.75, and no oxide of Hf or Zr could be checked. Other temperatures are nearly unchecked, and the cold values can be much lower still, as Si₃N₄'s was at 100 K.", "cautions": ["Some of these results are doubtful; see the notes after them."], "at_300_k_w_per_m_k": 0.858, "along_x_y_and_z_at_300_k_w_per_m_k": [0.853, 0.872, 0.848], "by_temperature_w_per_m_k": {"100 K": 0.414, "150 K": 0.576, "200 K": 0.7, "250 K": 0.792, "300 K": 0.858, "400 K": 0.941, "500 K": 0.988, "600 K": 1.02}, "notes_on_the_results": {"cautions": ["In this cell, some interpolated modes away from Γ are imaginary, and are left out."]}}, "dielectric_response": {"method": "Perturbation theory in r²SCAN+rVV10 by our DFT code, on a shifted 2×2×2 mesh, with the ions' part from the harmonic modes at Γ. One soft mode can dominate that part in a cell.", "known_error": "These weren't themselves checked against measurements. In 356 oxide cells both constants were a median 2% above those of a method in VASP, whose static constant erred by about 25% against measured oxides. That one was 1.6 to 1.8 times too high for five of nine films with much La or Zr, and only 0.4 to 0.6 of the four highest measured constants, those of Nb₂O₅, SrTa₂O₆, LaLuO₃ and a bismuth borate.", "electronic_dielectric_constant": 4.46, "static_dielectric_constant": 20.9, "mean_born_charges_e": {"Hf": 5.08, "Nb": 5.66, "O": -2.51, "Zr": 5.24}}, "run_times": ["r²SCAN+rVV10 relaxation, perturbation theory with a field and Allen–Feldman sums in our DFT code (101 atoms): 954 s on 16 vCPUs (AMD EPYC)."]}